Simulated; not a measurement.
{"conductor": "NiSi (MnP type)", "space_group": "Pnma (62)", "shape": "a free-standing (010) film", "atoms_in_the_bare_cut's_repeat": "Ni14Si14", "cover_on_the_upper_face": "H", "nominal_thickness_nm_at_r²SCAN's_lattice": 1.17, "series": ["The (010) films of NiSi (MnP type), with H on the upper face", "Covers on the 1.17 nm (010) film of NiSi (MnP type)"], "about": "The ballistic conductance counts the channels that are open along the current, with the atoms at rest. It's the most that this perfect periodic structure could pass, with ideal contacts, and isn't a resistivity: a real line conducts far less once it's longer than a mean free path, and roughness can scatter its surface's states most.", "method": "Plane-wave PAW DFT in VASP, in r²SCAN, PBEsol and RPBE, at 450 eV, with the datasets H, Si and Ni, about 13 Å of vacuum and no dipole correction. The structure is r²SCAN's, and in PBEsol and RPBE it's scaled evenly to that method's own bulk volume, without being relaxed again. The self-consistent run, which gives the work function, has a Gaussian smearing of 0.06 eV, and k-points that span 60 Å or more. In its fixed potential we took the bands and their slopes at 162 k-points in r²SCAN. Our own script then continued each level linearly across its cell of that mesh, found the chemical potential at 300 K, and averaged the number of open channels over the electrons' energies. The bulk's values are calculated likewise, along the same direction. The nominal thickness is that of a layer that holds the conductor's atoms at the bulk's mean volume for an atom. The adsorption energy is over the bare film and half of a molecule of H2, at 0 K and with no zero-point energy, so a negative one binds. 1 fΩ m² is 10⁻¹⁵ Ω m², and one quantum is 77.5 µS.", "structure_found_by": "It's a flat cut through the crystal. It keeps r²SCAN's bulk lattice along its plane, in the shortest repeat. PBEsol relaxed all its atoms, both as cut and from a shaken start with no symmetry. The shaken one ended no lower, to within 9 meV, so r²SCAN then relaxed the other. Longer repeats and other packings weren't searched, so it needn't be the lowest form, and a real film might reconstruct or break up. One H atom in each repeat was then set on the upper face at 6 places in turn, and the whole film was shaken and relaxed in PBEsol. Those ended up to 0.64 eV apart, and r²SCAN relaxed the lowest, in any symmetry that it nearly had and that cost it no energy. It did the same for the next that was over 0.02 eV higher, and this is the lower of the two. Other coverages, other orders and starts beneath the face weren't tried. The cover has one atom in each repeat of the bare film, or 3.5 per nm². It's perfectly ordered, so it changes the bands but scatters nothing. Its atoms lie 5.1 Å apart, in rows that are 5.6 Å apart and run at 0° to [100] and 90° to [001]. r²SCAN's relaxation has 0.1 eV of smearing, and k-points that span 40 Å or more. With those it also tried a start with parallel moments and one with mixed signs. No moment of 0.1 μB stayed that lowers the cell by 3 meV, so the final runs start with no spin.", "tests": "Our sums gave free electrons' exact conductance within 1% in one, two and three dimensions, but they can miscount at a node or a small gap, usually upwards, unless the mesh there is very fine. Several metals' bulk conductances are within about 1% of those that a second code, our DFT code, gave by another method, and CoSi's and CuAl2's within 3%. A finer mesh moved most tested bulks' by at most about 1%. In seven films, of Cu, Ru, Mo, NiAl, MoP, CoSi and NbAs, a cutoff of 600 eV, 5 Å more vacuum, denser k-points or a finer mesh for the bands moved r²SCAN's conductance by at most 1.1%, its excess energy by 0.4% and its work function by 0.03 eV (0.7%). ", "lab_check": "The conductance hasn't been checked against measurements. The work functions missed our check, on 24 clean faces of ten elements, in films of 1.5 nm or more, against Derry, Kern and Worth's recommended values (as arXiv:1902.07811 quotes them). On average r²SCAN's were 0.28 eV (5.9%) off, PBEsol's 0.20 eV (4.2%) and RPBE's 0.41 eV (8.7%), mostly too low, where our mark was 5%. Their changes between faces were 38 to 43% off, against a mark of 35%, though about 89% had the right sign.", "results": {"r²SCAN": {"ballistic_conductance_along": {"[100]": {"in_quanta_of_2e2_over_h_per_nm_of_width": 7.55, "per_area_of_the_cross_section_per_fOhm_m2": 0.501, "the_bulk's_per_fOhm_m2": 0.647, "over_the_bulk's": 0.773, "over_the_bare_film's": 0.838, "quanta_with_the_chemical_potential_shifted_by_eV": {"-0.2": 6.84, "-0.1": 7.45, "+0.1": 8.11, "+0.2": 8.02}, "conductivity_over_the_bulk's_if_all_states_had_one_lifetime": 0.494}, "[001]": {"in_quanta_of_2e2_over_h_per_nm_of_width": 5.39, "per_area_of_the_cross_section_per_fOhm_m2": 0.357, "the_bulk's_per_fOhm_m2": 0.502, "over_the_bulk's": 0.711, "over_the_bare_film's": 0.801, "quanta_with_the_chemical_potential_shifted_by_eV": {"-0.2": 5.28, "-0.1": 5.56, "+0.1": 5.64, "+0.2": 4.9}, "conductivity_over_the_bulk's_if_all_states_had_one_lifetime": 0.379}}, "density_of_states_at_the_chemical_potential_per_eV_and_atom_of_the_conductor": 0.306, "the_bulk's_density_of_states": 0.248, "mean_of_the_two_faces'_work_functions_eV": 4.79, "adsorption_energy_eV_per_atom": -0.52}, "PBEsol": {"lengths_scaled_by": 0.9976, "ballistic_conductance_along": {"[100]": {"in_quanta_of_2e2_over_h_per_nm_of_width": 7.54, "per_area_of_the_cross_section_per_fOhm_m2": 0.502, "the_bulk's_per_fOhm_m2": 0.654, "over_the_bulk's": 0.767, "over_the_bare_film's": 0.836, "quanta_with_the_chemical_potential_shifted_by_eV": {"-0.2": 6.9, "-0.1": 7.49, "+0.1": 8.14, "+0.2": 8.01}, "conductivity_over_the_bulk's_if_all_states_had_one_lifetime": 0.49}, "[001]": {"in_quanta_of_2e2_over_h_per_nm_of_width": 5.46, "per_area_of_the_cross_section_per_fOhm_m2": 0.363, "the_bulk's_per_fOhm_m2": 0.511, "over_the_bulk's": 0.71, "over_the_bare_film's": 0.794, "quanta_with_the_chemical_potential_shifted_by_eV": {"-0.2": 5.39, "-0.1": 5.6, "+0.1": 5.68, "+0.2": 4.99}, "conductivity_over_the_bulk's_if_all_states_had_one_lifetime": 0.381}}, "density_of_states_at_the_chemical_potential_per_eV_and_atom_of_the_conductor": 0.32, "the_bulk's_density_of_states": 0.258, "mean_of_the_two_faces'_work_functions_eV": 4.79, "adsorption_energy_eV_per_atom": -0.46}, "RPBE": {"lengths_scaled_by": 1.0158, "ballistic_conductance_along": {"[100]": {"in_quanta_of_2e2_over_h_per_nm_of_width": 7.47, "per_area_of_the_cross_section_per_fOhm_m2": 0.488, "the_bulk's_per_fOhm_m2": 0.637, "over_the_bulk's": 0.765, "over_the_bare_film's": 0.836, "quanta_with_the_chemical_potential_shifted_by_eV": {"-0.2": 6.63, "-0.1": 7.32, "+0.1": 7.94, "+0.2": 7.98}, "conductivity_over_the_bulk's_if_all_states_had_one_lifetime": 0.482}, "[001]": {"in_quanta_of_2e2_over_h_per_nm_of_width": 5.37, "per_area_of_the_cross_section_per_fOhm_m2": 0.351, "the_bulk's_per_fOhm_m2": 0.49, "over_the_bulk's": 0.716, "over_the_bare_film's": 0.79, "quanta_with_the_chemical_potential_shifted_by_eV": {"-0.2": 5.47, "-0.1": 5.43, "+0.1": 5.53, "+0.2": 4.91}, "conductivity_over_the_bulk's_if_all_states_had_one_lifetime": 0.401}}, "density_of_states_at_the_chemical_potential_per_eV_and_atom_of_the_conductor": 0.34, "the_bulk's_density_of_states": 0.276, "mean_of_the_two_faces'_work_functions_eV": 4.61, "adsorption_energy_eV_per_atom": -0.36}}, "agreement_on_the_conductance_per_area": {"[100]": {"range_across_methods_as_percent_of_their_mean": 3, "it_is": "below the bulk's in every method"}, "[001]": {"range_across_methods_as_percent_of_their_mean": 3, "it_is": "below the bulk's in every method"}}, "inside_the_film": {"about": "In r²SCAN. The shares of the conductance along [100] weigh each state by its projections on the atoms' spheres, which favour d orbitals.", "layers": 7, "spacings_of_the_top_layers_in_the_bulk_and_here_A": [[1.669, 1.528], [1.669, 1.655], [1.669, 1.66]], "the_cover": {"atoms_per_nm2": 3.5, "height_over_the_conductor's_highest_atom_A": 1.34, "bonds_within_1.25_times_its_shortest_A": {"Si": [1.5]}, "percent_of_the_conductance": 0.2}, "percent_of_the_conductance_by_layer_from_the_top": [["Ni2Si2", 15.6], ["Ni2Si2", 12.5], ["Ni2Si2", 12.8], ["Ni2Si2", 12.7], ["Ni2Si2", 12.7], ["Ni2Si2", 14.3], ["Ni2Si2", 19.2]]}, "structure_in_r²SCAN": {"repeat_A": [[5.1166, 0.0, 0.0], [0.0, 5.5713, 0.0]], "currents'_directions": {"[100]": [1.0, 0.0, 0.0], "[001]": [0.0, -1.0, 0.0]}, "atoms_A": [["Si", 3.425, -2.398, 7.545], ["Si", 0.86, -0.382, 7.542], ["Ni", 2.593, 1.059, 7.623], ["Ni", 0.038, -3.834, 7.622], ["Si", 4.157, 0.466, 9.147], ["Si", 1.598, -3.247, 9.154], ["Ni", 5.05, -1.719, 9.163], ["Ni", 2.491, -1.064, 9.154], ["Si", 3.438, -2.336, 10.802], ["Si", 0.883, -0.448, 10.805], ["Ni", 2.573, 1.053, 10.843], ["Ni", 0.01, -3.835, 10.844], ["Si", 4.168, 0.451, 12.489], ["Si", 1.608, -3.239, 12.487], ["Ni", 5.032, -1.732, 12.465], ["Ni", 2.48, -1.058, 12.467], ["Si", 3.435, -2.316, 14.153], ["Si", 0.885, -0.461, 14.123], ["Ni", 2.566, 1.047, 14.134], ["Ni", 0.006, -3.841, 14.137], ["Si", 4.183, 0.391, 15.791], ["Si", 1.596, -3.212, 15.769], ["Ni", 5.043, -1.72, 15.775], ["Ni", 2.456, -1.059, 15.832], ["Si", 3.444, -2.432, 17.333], ["Si", 0.88, -0.407, 17.482], ["Ni", 2.605, 1.06, 17.24], ["Ni", 0.044, -3.856, 17.224], ["H", 0.681, 4.529, 18.821]]}, "run_times": ["r²SCAN relaxation of a bulk crystal, in VASP, 2 runs (8 atoms): 88 to 351 s each on 16 vCPUs (AMD EPYC).", "r²SCAN bands of a bulk crystal, in VASP (8 atoms): 718 s on 32 vCPUs (AMD EPYC).", "PBEsol relaxation of a bulk crystal, in VASP, which ended unfinished (8 atoms): 273 s on 16 vCPUs (AMD EPYC).", "PBEsol relaxation of a bulk crystal, in VASP (8 atoms): 122 s on 16 vCPUs (AMD EPYC).", "PBEsol bands of a bulk crystal, in VASP (8 atoms): 364 s on 32 vCPUs (AMD EPYC).", "RPBE relaxation of a bulk crystal, in VASP, which ended unfinished (8 atoms): 314 s on 16 vCPUs (AMD EPYC).", "RPBE relaxation of a bulk crystal, in VASP (8 atoms): 87 s on 16 vCPUs (AMD EPYC).", "RPBE bands of a bulk crystal, in VASP (8 atoms): 421 s on 32 vCPUs (AMD EPYC).", "PBEsol relaxation of a film, in VASP, 10 runs (28 to 29 atoms): 181 to 1,888 s each on 32 vCPUs (AMD EPYC, Intel Xeon).", "r²SCAN relaxation of a film, in VASP, 3 runs (28 to 29 atoms): 630 to 2,187 s each on 32 vCPUs (AMD EPYC, Intel Xeon).", "r²SCAN single point of a film, in VASP, 7 runs (28 to 29 atoms): 1,008 to 1,984 s each on 32 vCPUs (AMD EPYC, Intel Xeon).", "r²SCAN bands of a film, in VASP, 2 runs (28 to 29 atoms): 1,847 to 2,556 s each on 32 vCPUs (AMD EPYC, Intel Xeon).", "r²SCAN single point of a bulk crystal, in VASP (8 atoms): 231 s on 16 vCPUs (AMD EPYC).", "PBEsol bands of a film, in VASP, 2 runs (28 to 29 atoms): 758 to 2,126 s each on 32 vCPUs (Intel Xeon).", "PBEsol single point of a bulk crystal, in VASP (8 atoms): 307 s on 16 vCPUs (AMD EPYC).", "RPBE bands of a film, in VASP, 2 runs (28 to 29 atoms): 1,092 to 1,911 s each on 32 vCPUs (AMD EPYC).", "RPBE single point of a bulk crystal, in VASP (8 atoms): 152 s on 16 vCPUs (AMD EPYC).", "r²SCAN relaxation of a molecule, in VASP, 2 runs (2 atoms): 26 to 31 s each on 16 vCPUs (AMD EPYC).", "r²SCAN single point of a molecule, in VASP (2 atoms): 12 s on 16 vCPUs (AMD EPYC).", "PBEsol single point of a film, in VASP (28 atoms): 309 s on 32 vCPUs (AMD EPYC).", "PBEsol relaxation of a molecule, in VASP, 2 runs (2 atoms): 6 to 11 s each on 16 vCPUs (AMD EPYC, Intel Xeon).", "PBEsol single point of a molecule, in VASP (2 atoms): 7 s on 16 vCPUs (AMD EPYC).", "RPBE single point of a film, in VASP (28 atoms): 520 s on 32 vCPUs (AMD EPYC).", "RPBE relaxation of a molecule, in VASP, 2 runs (2 atoms): 6 to 25 s each on 16 vCPUs (AMD EPYC).", "RPBE single point of a molecule, in VASP (2 atoms): 8 s on 16 vCPUs (AMD EPYC)."]}